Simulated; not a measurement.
{"formula": "C8H6Br2CuN2", "space_group": "C2/m", "property": "band gap", "method": {"name": "HSE06, without phonons or spin–orbit coupling", "program": "dft", "known_error": "In our tests on 44 magnetic insulators of 3d metals, HSE06 missed the measured gap, mostly an edge of absorption, by 0.7 eV on average, and was usually too wide."}, "notes": ["Whether the gap is direct is judged in the zone of the magnetic cell, which is twice as large as the crystal's primitive cell and folds its bands.", "Excitations within a partly filled d shell can absorb light far below this gap.", "The remaining notes are on the crystal's structure and ground state.", "r²SCAN binds monovalent Cu in halides too weakly against divalent Cu and the metal, by 0.3 to 0.5 eV for each Cu atom in our tests against measurement. So it makes the real CuCl, CuBr and CuI unstable, and halides with less Cu too stable.", "r²SCAN+rVV10 can choose the wrong magnetic order, or give one to a crystal that really has none."], "values": {"band_gap_eV": 2.66, "gap_type": "indirect, but nearly direct", "least_direct_gap_eV": 2.69, "sizes_of_the_largest_moments_within_atomic_spheres_μB": {"Cu": 0.63}}, "structure": {"cell": {"a": 12.794, "b": 6.91, "c": 10.337, "beta": 107.45}, "sites": [["Cu", "4i", 0.0418, 0, 0.3399], ["C", "8j", 0.023, 0.3962, 0.7797], ["C", "8j", 0.0862, 0.2977, 0.8954], ["C", "8j", 0.1044, 0.3982, 0.4304], ["C", "8j", 0.1461, 0.3984, 0.0074], ["N", "8j", 0.0402, 0.2966, 0.3301], ["H", "8j", 0.0846, 0.1412, 0.8956], ["H", "8j", 0.1568, 0.3217, 0.5171], ["H", "8j", 0.1923, 0.3206, 0.0974], ["Br", "4i", 0.1412, 0, 0.6323], ["Br", "4i", 0.1923, 0, 0.2482]], "relaxed_in": "r²SCAN+rVV10", "starting_structure": "a measured one from the Crystallography Open Database"}, "ground_state": {"method": "r²SCAN+rVV10", "program": "dft", "energy_above_hull_meV_per_atom": 248, "band_gap_eV": 1.21, "magnetic_order": "antiferromagnetic"}, "run_times": {"this_property": ["HSE06 single point with band energies (76 atoms, 8 k-points, bands at 7 k-points, spin-polarised): 2.2 min on 32 vCPUs (AMD EPYC)."]}}